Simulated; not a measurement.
{"formula": "BaLuAgSe3", "space_group": "Cmcm", "property": "electric field gradients and quadrupole couplings", "method": {"name": "r²SCAN+rVV10", "program": "dft", "known_error": "In our tests on 74 crystals, 83 quadrupole couplings of various elements lay typically 10% from the measured ones, and within 25% four times in five, though small ones can be far off."}, "notes": ["The gradients are for atoms at rest. Vzz is the tensor's principal value of largest size. A coupling is the size of eQVzz/h, for the isotope's tabulated quadrupole moment Q (Stone, IAEA, INDC(NDS)-0833, 2021). A site's number counts its element's sites in the structure's order.", "Spin–orbit coupling is left out, which can move the gradients at and beside Lu. In our tests it moved some heavy elements' by next to nothing, and Bi's in Bi₂Se₃ by over half.", "The remaining notes are on the crystal's structure and ground state.", "r²SCAN+rVV10 puts Cu's and Ag's filled d levels too high, so such a compound's gap is typically 0.6 to 1.1 eV too narrow, and can close."], "caution": "Some of these results are doubtful; see the notes after them.", "values": {"sites": {"Ag": {"Vzz_1e21_V_per_m2": -2.3, "asymmetry": 0.96}, "Ba": {"Vzz_1e21_V_per_m2": 0.44, "asymmetry": 0.87, "Vzz_axis": "along a", "isotope": "137Ba", "quadrupole_coupling_size_MHz": 2.53, "highest_NQR_line_MHz": 1.42}, "Lu": {"Vzz_1e21_V_per_m2": 6.19, "asymmetry": 0.08, "isotope": "175Lu", "quadrupole_coupling_size_MHz": 522, "highest_NQR_line_MHz": 112}, "Se1": {"Vzz_1e21_V_per_m2": -6.23, "asymmetry": 0.01}, "Se2": {"Vzz_1e21_V_per_m2": 9.26, "asymmetry": 0.44}}}, "structure": {"cell": {"a": 4.207, "b": 14.047, "c": 10.558}, "sites": [["Ag", "4c", 0, 0.4665, 0.25], ["Ba", "4c", 0, 0.7508, 0.25], ["Lu", "4a", 0, 0, 0], ["Se", "4c", 0, 0.0773, 0.25], ["Se", "8f", 0, 0.3647, 0.0452]], "relaxed_in": "r²SCAN+rVV10", "starting_structure": "a calculated one, made by putting other elements into a structure from the Materials Project or the Crystallography Open Database and relaxing it with the learned potential PET-OMat"}, "ground_state": {"method": "r²SCAN+rVV10", "program": "dft", "energy_above_hull_meV_per_atom": 0, "magnetic_order": "none"}, "notes_on_the_results": {"notes": ["Where the asymmetry is near 1, Vzz's sign and axis say little."]}, "run_times": {"this_property": ["r²SCAN+rVV10 single point with electric field gradients (12 atoms, 144 k-points): 44 s on 4 vCPUs (Intel Xeon)."]}}